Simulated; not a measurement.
{"formula": "Mn3Ni", "space_group": "P6_3/mmc", "property": "Raman spectrum", "method": {"name": "harmonic modes at Γ, from force constants by displacements in r²SCAN", "program": "The DFT code, with our own scripts for the modes and their symmetries", "known_error": "In our tests on 8 metals, half of 23 measured Raman lines were met within 2.1%, but three were 13 to 15% off."}, "notes": ["The lines' areas aren't calculated.", "The magnetic order has less symmetry than the atoms, and the modes are averaged over its domains, so any splitting that it causes is left out.", "Scattering by magnons is left out.", "The k-points can move a metal's low modes far: in our tests a denser mesh raised one by half in one metal, and made a large imaginary one real in another.", "The remaining notes are on the crystal's structure and ground state.", "r²SCAN can give a metal moments that are too large, or that the real one lacks, and can choose the wrong order.", "r²SCAN's large moments on Mn made several metals' volumes over 5% too large in our tests."], "caution": "Some of these results are doubtful; see the notes after them.", "values": {"lines_allowed_by_symmetry": 5, "strongest_line_cm-1": null, "strongest_line_percent_of_area": null, "strongest_line_efficiency_1e-9_per_cm_per_sr": null, "total_efficiency_1e-9_per_cm_per_sr": null, "lines": [{"frequency_cm-1": 139, "symmetry": "E2g", "kinetic_energy_and_motion": "Mn 100%"}, {"frequency_cm-1": 144, "symmetry": "E1g", "kinetic_energy_and_motion": "Mn 100%"}, {"frequency_cm-1": 160, "symmetry": "E2g", "kinetic_energy_and_motion": "Ni 72%, Mn 28%"}, {"frequency_cm-1": 244, "symmetry": "E2g", "kinetic_energy_and_motion": "Mn 73%, Ni 27%"}, {"frequency_cm-1": 293, "symmetry": "A1g", "kinetic_energy_and_motion": "Mn 100%"}], "optical_modes_by_where_symmetry_allows_them": {"Raman": "A1g + E1g + 3E2g", "infrared": "A2u + 2E1u", "neither Raman nor infrared": "A2g + 2B1g + B1u + B2u + E2u"}}, "structure": {"cell": {"a": 5.273, "c": 4.309}, "sites": [["Mn", "6h", 0.8291, 0.6582, 0.25], ["Ni", "2c", "1/3", "2/3", 0.25]], "relaxed_in": "r²SCAN", "starting_structure": "a calculated one from the Open Quantum Materials Database"}, "ground_state": {"method": "r²SCAN", "program": "dft", "energy_above_hull_meV_per_atom": 22, "magnetic_order": "ferrimagnetic"}, "notes_on_the_results": {"notes": ["In r²SCAN the crystal has no gap, so any laser would be in resonance.", "A separate calculation of its harmonic spectrum, by frozen waves, found no imaginary mode at its own wavevectors.", "The remaining notes are on the crystal's structure and ground state.", "Another structure of this formula, one built by analogy with a form of Mn₃Fe, in space group P4/mmm, lies 15 meV per atom below the crystal.", "A non-collinear magnetic order, of which none was calculated, is likely to be lower.", "In its magnetic order, a distortion strains the crystal by up to 0.7% and shifts atoms by up to 0.07 Å, which is averaged out in the structure that is given."]}, "run_times": {"this_property": ["r²SCAN finite-difference Γ-point phonons with their ground state (8 atoms, 864 k-points, spin-polarised): 11 min on 16 vCPUs (Intel Xeon)."]}}